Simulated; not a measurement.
{"formula": "NbV2Ru", "space_group": "Fm-3m", "property": "Mössbauer parameters", "of": {"nucleus": "99Ru"}, "method": {"name": "r²SCAN", "program": "dft", "known_error": "In our tests its isomer shifts missed 11 measured ones by 0.06 mm/s on average, of a range of 1.9."}, "notes": ["The parameters are for atoms at rest. Velocities are for the γ ray of 89.4 keV.", "The isomer shift is against Ru metal, from the density at the nucleus by a straight line that is fitted to the measured shifts of 11 sites. Four of those are complex ions, which we calculated in salts of our own choice."], "structure": {"cell": {"a": 6.109}, "sites": [["Nb", "4a", 0, 0, 0], ["V", "8c", 0.25, 0.25, 0.25], ["Ru", "4b", 0.5, 0.5, 0.5]], "relaxed_in": "r²SCAN", "starting_structure": "a calculated one from the Alexandria database"}, "values": {"sites": {"Ru": {"isomer_shift_mm_per_s": 0.19, "quadrupole_coupling_mm_per_s": 0}}}, "ground_state": {"method": "r²SCAN", "program": "dft", "energy_above_hull_meV_per_atom": 62, "magnetic_order": "none"}, "notes_on_the_results": {"notes": ["By Löwdin's projections, Ru's d orbitals hold 7.27 electrons. These counts move charge from anions to cations, so they compare only between sites with like neighbours, and to about 0.03 electron."]}, "run_times": {"this_property": ["r²SCAN single point with electric field gradients, 2 runs (4 atoms): 8 s (19×19×19 k-mesh) and 16 s (26×26×26 k-mesh) on 4 vCPUs (AMD EPYC).", "r²SCAN single point (4 atoms, 16×16×16 k-mesh): 7 s on 4 vCPUs (AMD EPYC).", "Together these used 2.1 vCPU-minutes."]}}